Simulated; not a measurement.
{"formula": "Rh2Cu", "space_group": "C2/m", "property": "relaxed structure and formation energy", "method": {"name": "r²SCAN", "program": "dft", "known_error": "On alloys and other crystals with few anions or none in our tests, it missed measured formation enthalpies by 0.05 eV per atom and volumes by 1.5% on average. Its competing phases and elements may have used any of our builds. Put on one zero, their energies agreed within 0.13 meV per atom in nine of ten, but about one magnetic run in fifty ended in another state."}, "notes": ["A learned potential took the relaxation's first steps, and DFT finished it. No distortion of lower symmetry was looked for, except any that an order of spins or orbitals brings, so the crystal may be unstable against one.", "The hull is built from a list of measured and predicted phases of these elements, in the same method. Most of those were relaxed by a learned potential and then loosely by DFT, which in a few left the potential's cell as it was.", "In our tests the cohesive energies of 22 transition metals missed by 0.4 eV per atom on average, and a compound carries its elements' errors in proportion.", "The states at the Fermi level are averaged over about 0.1 eV.", "A label such as Rh1 counts that element's sites, in the structure's order.", "The formation energy is relative to fcc Rh and fcc Cu.", "Our list of phases has no other structure of this formula, so none was compared.", "The calculation leaves out spin–orbit coupling, which is strong on Rh, and can change or remove the moments, and with them the order and any gap."], "caution": "Some of these results are doubtful; see the notes after them.", "structure": {"cell": {"a": 9.703, "b": 2.682, "c": 6.289, "beta": 105}, "sites": [["Rh", "4i", 0.1373, 0, 0.0256], ["Rh", "4i", 0.1969, 0, 0.6368], ["Cu", "4i", 0.4739, 0, 0.6891]], "relaxed_in": "r²SCAN", "before_relaxation": {"source": "a calculated one from the Alexandria database", "space_group": "C2/m", "cell": {"a": 9.849, "b": 2.698, "c": 6.383, "beta": 105.02}, "sites": [["Rh", "4i", 0.1362, 0, 0.0243], ["Rh", "4i", 0.1972, 0, 0.6389], ["Cu", "4i", 0.473, 0, 0.6882]]}}, "values": {"formation_energy_eV_per_atom": 0.07, "energy_above_hull_meV_per_atom": 70, "cohesive_energy_eV_per_atom": 4.86, "band_gap_eV": 0.0, "states_at_fermi_level_per_eV_per_atom": 1.08, "unenhanced_sommerfeld_coefficient_mJ_per_K2_per_mol_of_atoms": 2.55, "density_g_per_cm3": 11.32, "volume_Å3_per_atom": 13.18, "magnetic_order": "ferromagnetic", "kind_of_order_is_decided_in_this_method": true, "net_moment_μB_per_formula_unit": 0.89, "dimensions_of_bonding": 3, "is_polar": false, "nearest_neighbours_Å": {"Cu–Cu": 2.56, "Rh–Rh": 2.6}, "neighbours": {"Rh1": "8 Rh at 2.60 to 2.68 Å and 4 Cu (2 at 2.66 and 2 at 2.68 Å) [anticuboctahedron]", "Rh2": "7 Rh at 2.60 to 2.68 Å and 5 Cu (1 at 2.62 and 4 at 2.64 Å) [anticuboctahedron]", "Cu": "3 Cu (1 at 2.56 and 2 at 2.68 Å) and 9 Rh at 2.62 to 2.68 Å [anticuboctahedron]"}, "lowest_mixture_of_other_formulas": [{"formula": "Rh", "share_of_atoms": 0.667}, {"formula": "Cu", "share_of_atoms": 0.333}], "energy_above_that_mixture_meV_per_atom": 70}, "notes_on_the_results": {"notes": ["DFT often gives a metal weak moments that the real one lacks, so this one's may not be real."]}, "run_times": {"relaxation_and_ground_state": ["The learned potential PET-MAD, first guess at the structure, which DFT may not use (6 atoms): 18 s on 4 vCPUs (AMD EPYC).", "r²SCAN single point, 9 runs (6 atoms): from 16 s (120 k-points, spin-polarised) to 56 s (480 k-points, spin-polarised, light settings) on 4 vCPUs (Intel Xeon), summing to 4.6 min.", "r²SCAN single point, 9 runs (spin-polarised): from 16 s (12 atoms, 240 k-points, light settings) to 33 s (12 atoms, 300 k-points, light settings) on 16 vCPUs (Intel Xeon), summing to 3.7 min.", "r²SCAN relaxation, 2 runs (6 atoms, 480 k-points, 5 steps): 11 s and 13 s (spin-polarised) on 16 vCPUs (Intel Xeon).", "r²SCAN single point, 2 runs (6 atoms, 480 k-points, spin-polarised, light settings): 2.6 to 2.9 min each on 4 vCPUs (Intel Xeon).", "r²SCAN single point, 12 runs (12 atoms, 240 k-points, spin-polarised, light settings): 31 to 82 s each on 16 vCPUs, summing to 11 min.", "r²SCAN single point with band energies, 2 runs (6 atoms, 1,152 k-points, bands at 388 k-points, spin-polarised): 28 to 31 s each on 16 vCPUs (Intel Xeon).", "Together these used 5.0 vCPU-hours."]}}